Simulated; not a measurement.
{"formula": "Sr2HoMoO6", "space_group": "P2_1/c", "property": "Bader charges", "method": {"name": "r²SCAN+U (U = 2.7 eV on Mo), with Bader's analysis of the density", "program": "our DFT code", "known_error": "In our tests on ten compounds of lanthanides with 4f in the core, our DFT code's charge on the lanthanide was 0.03 to 0.08 e higher than VASP's, and no other element's differed by more."}, "notes": ["A Bader charge is not an oxidation state: in a salt it's usually smaller, and in an alloy it also counts how the atoms share the space.", "Our own script averages the atoms' charges, and gives any maximum of the density on a bond between two like atoms of a non-metal or metalloid to those atoms.", "The remaining notes are on the crystal's structure and ground state.", "Ho is calculated as trivalent, with its 4f electrons held in the core, so their moment and levels are left out. Its PAW file is pslibrary's, regenerated with an added f projector that was set by agreement with VASP.", "The gap in r²SCAN+U may be too narrow, but a U on Mo or W can also open a gap in a crystal that is really a metal.", "r²SCAN+U can choose the wrong magnetic order, or give one to a crystal that really has none.", "A U can give moments to a compound with one d electron that really has none, as it does the metal SrVO₃, and VO₂, whose ions really pair."], "values": {"mean_charges_e": {"Sr": 1.62, "Ho": 2.15, "Mo": 2.67, "O": -1.34}, "mean_basin_volumes_Å3": {"Sr": 16.4, "Ho": 12.6, "Mo": 9.2, "O": 13.9}}, "structure": {"cell": {"a": 5.764, "b": 5.803, "c": 10.098, "beta": 125.07}, "sites": [["Sr", "4e", 0.2524, 0.0351, 0.7476], ["Ho", "2a", 0, 0, 0], ["Mo", "2d", 0.5, 0, 0.5], ["O", "4e", 0.1906, 0.0194, 0.262], ["O", "4e", 0.2578, 0.6962, 0.0379], ["O", "4e", 0.3502, 0.2297, 0.0373]], "relaxed_in": "r²SCAN+U (U = 2.7 eV on Mo)", "starting_structure": "a calculated one from the Open Quantum Materials Database"}, "ground_state": {"method": "r²SCAN+U", "program": "our DFT code", "energy_above_hull_meV_per_atom": 0, "magnetic_order_without_4f_moments": "ferromagnetic"}, "run_times": {"this_property": ["Our DFT code, r²SCAN+U single point with Bader charges (20 atoms, 192 k-points, spin-polarised): 48 s on 16 vCPUs (AMD EPYC)."]}}